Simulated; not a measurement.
{"formula": "Pd3Ag2S", "space_group": "P4_132", "property": "surface energy and work function", "of": {"face": "(1 1 0)", "termination": "half a plane of Pd2S2, with Pd at 0.57 Å beneath it as cut"}, "method": {"name": "r²SCAN on a slab", "program": "dft", "known_error": "In our r²SCAN tests, work functions were 0.2 eV too low on average and up to 0.7 (37 faces of 16 crystals), and five elements' mean surface energies within 21% of measurement; compounds' are untested."}, "notes": ["The surface stress is rough: in our test on one face of a metal, it went from 0.8 to 1.9 N/m with the mesh and the thickness.", "The cut leaves half of one plane on each side, and a face that ends in a whole plane can have very different values.", "The cut breaks 24.0 Pd–Ag (2.97 to 3.07 Å), 10.7 Pd–S (2.30 Å), 5.3 Pd–Pd (3.00 Å) and 2.7 Ag–Ag (2.75 Å) bonds per nm², for the two new faces together.", "The slab is bare and stoichiometric. A learned potential (PET-OMat) chose its cut and starting positions, from which r²SCAN relaxed it, with its middle held. A reconstruction may have been missed, and no other thickness was tried."], "structure": {"cell": {"a": 7.284}, "sites": [["Pd", "12d", 0.125, 0.1946, 0.4446], ["Ag", "8c", 0.0586, 0.0586, 0.0586], ["S", "4a", 0.375, 0.375, 0.375]], "relaxed_in": "r²SCAN", "starting_structure": "a calculated one from the Materials Cloud three-dimensional crystals database, as copied in the data set Massive Atomic Diversity", "slab": {"atoms": 48, "thickness_A": 10.3, "surface_cell": {"a": 7.28, "b": 10.3, "gamma": 90.0}}}, "values": {"surface_energy_J_per_m2": 1.02, "work_function_eV": 4.97, "tensile_surface_stress_averaged_over_directions_N_per_m": 2.1, "outer_atoms_move_out_from_slab_middle_A": {"Pd": -0.45, "S": -0.08}}, "ground_state": {"method": "r²SCAN", "program": "dft", "energy_above_hull_meV_per_atom": 0, "magnetic_order": "none"}, "notes_on_the_results": {"notes": ["Another cut of this face gives 1.02 J/m², as the mean of its two sides.", "Another cut of this face gives 1.01 J/m², as the mean of its two sides."]}, "run_times": {"this_property": ["The learned potential PET-OMat, first guess at the structure, which DFT may not use (24 atoms): 8 s on 4 vCPUs (Intel Xeon).", "The learned potential PET-OMat, screening and relaxations of candidate slabs, 4 runs: from 84 s (at most 122 atoms, 2 faces) to 2.2 min (at most 112 atoms, 5 faces) on 16 vCPUs, summing to 7.0 min.", "r²SCAN relaxation in a fixed cell, 3 runs (48 atoms, cell with vacuum): from 62 s (20 k-points, 4 steps) to 96 s (20 k-points, 5 steps) on 16 vCPUs (AMD EPYC), summing to 4.0 min.", "r²SCAN single point, 3 runs (48 atoms, cell with vacuum): from 95 s (48 k-points) to 1.8 min (64 k-points) on 16 vCPUs (AMD EPYC), summing to 5.1 min.", "r²SCAN single point, 6 runs: from 3.2 min (24 atoms, 576 k-points) to 8.8 min (24 atoms, 624 k-points) on 4 vCPUs, summing to 33 min.", "r²SCAN relaxation in a fixed cell, 2 runs (cell with vacuum): 85 s (48 atoms, 20 k-points, 4 steps) and 2.9 min (72 atoms, 16 k-points, 5 steps) on 16 vCPUs.", "r²SCAN relaxation in a fixed cell (72 atoms, 16 k-points, cell with vacuum, 4 steps): 6 s on one H100 GPU.", "Together these used 7.6 vCPU-hours and 6 s of an H100.", "These runs were for 6 cuts of its faces together."]}}